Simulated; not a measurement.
{"molecule": "MoCp(CO)(NO)", "what": "How carbonyl(cyclopentadienyl)(nitrosyl)molybdenum ionises, takes up an electron and breaks into ions, in the gas", "formula": "C6H5MoNO2", "ligands": {"Cp": "cyclopentadienyl", "CO": "carbonyl", "NO": "nitrosyl"}, "about": "Each species is calculated as one molecule in vacuum, in its lowest form found. Molecules are chosen to fill series, and some have never been made.", "series": ["The ions of MCp(CO)(NO), in the gas", "The ions of Mo(CO)(NO)X, in the gas", "The ions of MoCp(CO)ₙ(NO), in the gas", "Ions by the loss of Cp from MCp(CO)(NO), in the gas", "Ions by the loss of X from Mo(CO)(NO)X, in the gas", "Ions by the loss of Cp from MoCp(CO)ₙ(NO), in the gas", "Ions by the loss of CO from MCp(CO)(NO), in the gas", "Ions by the loss of CO from Mo(CO)(NO)X, in the gas", "Ions by the loss of NO from MCp(CO)(NO), in the gas", "Ions by the loss of NO from Mo(CO)(NO)X, in the gas", "Ions by the loss of NO from MoCp(CO)ₙ(NO), in the gas"], "method": {"program": "PySCF 2.15.1, with density fitting. Our own code converges most of its orbitals, by direct minimisation, moves the atoms, and does some of its sums in a faster order.", "structures": "Relaxed in ωB97X-D3(BJ) and def2-TZVP (def2-SVP on C and H past 12 atoms), with core potentials beyond Kr, and with diffuse s and p functions for an anion. Differences of its forces gave the harmonic vibrations. Hirshfeld's charges and spins rest on spherical, spin-restricted Hartree–Fock atoms in their ground configurations, with fractional fillings.", "search": "A neutral's shapes, conformers and spins were searched with the learned potential OrbMol-v2, and then with DFT. Each ion was relaxed in its likely spins, first in def2-SVP, from the neutral's structure, from forms that the potential proposed and, with up to 8 atoms, from stretched and bent ones. It's the lowest form that any start reached, even if its bonds changed. Other isomers weren't searched for, and may lie lower.", "energies": "Differences of single points on those structures, with all electrons and scalar relativity (X2C), in x2c-TZVPPall with diffuse s, p and d functions (on H, x2c-TZVPall with a diffuse s). Each electronic state is the lowest found in ωB97X-D3(BJ), and the other methods start from it. Open shells are unrestricted, and so is a singlet where that was found to lower it. The main method is ωB97M-V, whose VV10 term is added after convergence, and B2GP-PLYP is a double hybrid. Each species has the spin that is lowest in ωB97M-V, unless all three other functionals put another lower. PBE0, and r²SCAN more so, tend to spread a hole or an extra electron too widely, which makes such ions too stable. An anion counts only if it holds its electron, in ωB97M-V and at its own structure, since the energy of one that doesn't depends on the basis.", "shared_terms": "Every method's value includes the same spin–orbit shift, from two-component X2C with Boettger's screening, in a split-valence basis, with 30% exact and 70% non-collinear Slater exchange, whose spin part is scaled where a transition metal's spin would otherwise change. In tests that scaling itself lowered a state by up to 0.14 eV (2% of an ionisation energy), and which states had it isn't recorded. The shift can also miss much of a degenerate level's lowering, which matters most in small radicals of heavy metals. Adiabatic values and thresholds are for 0 K, with the same unscaled zero-point energies. Vertical ones have none. An affinity is positive where the anion lies below the neutral.", "neutrals_whose_search_was_refined_in_PBE0-D3(BJ)_in_dft": ["MoCp(CO)(NO)", "Cp", "CO", "NO"]}, "checks_against_measurements": ["On 24 measured vertical ionisation energies of transition metals' compounds (d⁰ and d¹⁰ halides and oxides, metallocenes and two carbonyls), ωB97M-V is off by a mean of 0.22 eV (2.3%), which passes the limit of 5% that was set beforehand, as do its trends. It had no case like this one, so this counts as unchecked.", "On 23 measured adiabatic ionisation energies of transition metals' compounds (small oxides, carbonyls, Cp compounds and three monofluorides), ωB97M-V is off by a mean of 0.22 eV (2.9%), which passes the limit of 5% that was set beforehand, as do its trends. It had no case like this one, so this counts as unchecked.", "On 36 measured adiabatic electron affinities of transition metals' compounds (mostly oxides and carbonyls, with only two halides), ωB97M-V is off by a mean of 0.20 eV (9.8%), which passes the limit of 12% that was set beforehand, as do its trends. It had no case like this one, so this counts as unchecked.", "On 14 measured vertical detachment energies (two thirds of them of metal halides' closed-shell anions), ωB97M-V is off by a mean of 0.13 eV (2.7%), but that is too few to judge. It gave no value for 1 more. Its mean signed error is -2.0%, and its largest is 0.22 eV. Its differences between related molecules are 17% off, and 5 of the 5 that are clearly not zero have the right sign. The other methods' mean errors are PBE0-D3(BJ) 11.1% on 14, r²SCAN-D4 15.0% on 14, B2GP-PLYP-D3(BJ) 5.4% on 14, CCSD(T) 1.2% on 14.", "On 16 measured thresholds of dissociative ionisation (of halomethanes, three hydrides and three carbonyls), ωB97M-V is off by a mean of 0.25 eV (2.1%), which passes the limit of 3% that was set beforehand, as do its trends. It had no case like this one, so this counts as unchecked.", "Vertical affinities and the other thresholds have no check of their own."], "check_of_the_search": "120 of these molecules, of up to 25 atoms, were drawn at random and calculated again from other starts, with twice the search. Of 63 main-group ones, 59 kept their ionisation energies and adiabatic affinity within 0.05 eV (about 0.5% of an ionisation energy), and in 1 a value changed by over 0.2 eV or only one search found the ion. Of 57 with a transition metal, 54 kept their ionisation energies and adiabatic affinity within 0.05 eV (about 0.5% of an ionisation energy), and in none a value changed by over 0.2 eV or only one search found the ion.", "check_in_a_second_code": "Psi4 1.11 repeated ωB97M-V's single points for 56 small molecules drawn at random, from its own first guess and with no search for the electronic state. Of 99 adiabatic ionisation energies and affinities, 88 agree within 0.02 eV (about 0.2% of an ionisation energy, or 1% of an affinity), and 9 differ by over 0.1 eV. In 8 of those Psi4's total energies are the higher, as they would be if it stopped in a higher state. The median difference is 0.3 meV. ", "doubts": ["Some of these results are doubtful; see the notes after them."], "ionisation": {"vertical_ionisation_energy": {"eV": {"ωB97M-V": 7.19, "PBE0-D3(BJ)": 7.19, "r²SCAN-D4": 7.18, "B2GP-PLYP-D3(BJ)": 8.08}, "agreement": "They agree on its sign, and span 0.90 eV (13% of ωB97M-V's).", "of_which_eV": {"spin–orbit": 0.0}}, "adiabatic_ionisation_energy": {"eV": {"ωB97M-V": 6.91, "PBE0-D3(BJ)": 6.99, "r²SCAN-D4": 7.03, "B2GP-PLYP-D3(BJ)": 7.91}, "agreement": "They agree on its sign, and span 1.00 eV (14% of ωB97M-V's).", "of_which_eV": {"zero-point": 0.0, "spin–orbit": 0.0}}, "the_ion's_relaxation_from_the_neutral's_structure_in_ωB97M-V_eV": -0.28, "the_orbital_that_is_emptied_in_ωB97M-V": {"percent_on": {"Mo 4d": 70, "C 2p": 17, "O 2p": 9}, "rms_radius_Å": 1.7, "without_that_electron_it_is_a": "doublet"}}, "attachment": {"vertical_electron_affinity": {"eV": {"ωB97M-V": 1.13, "PBE0-D3(BJ)": 1.19, "r²SCAN-D4": 1.23, "B2GP-PLYP-D3(BJ)": 0.64}, "agreement": "They agree on its sign, and span 0.59 eV (52% of ωB97M-V's).", "of_which_eV": {"spin–orbit": 0.0}}, "adiabatic_electron_affinity": {"eV": {"ωB97M-V": 1.53, "PBE0-D3(BJ)": 1.56, "r²SCAN-D4": 1.56, "B2GP-PLYP-D3(BJ)": 1.04}, "agreement": "They agree on its sign, and span 0.52 eV (34% of ωB97M-V's).", "of_which_eV": {"zero-point": 0.07, "spin–orbit": 0.0}}, "anion's_vertical_detachment_energy": {"eV": {"ωB97M-V": 2.01, "PBE0-D3(BJ)": 2.0, "r²SCAN-D4": 1.98, "B2GP-PLYP-D3(BJ)": 2.32}, "agreement": "They agree on its sign, and span 0.34 eV (17% of ωB97M-V's).", "of_which_eV": {"spin–orbit": 0.0}}, "the_ion's_relaxation_from_the_neutral's_structure_in_ωB97M-V_eV": -0.33, "the_extra_electron's_orbital_in_the_relaxed_anion_in_ωB97M-V": {"percent_on": {"Mo 4d": 59, "C 2p": 23, "O 2p": 15}, "rms_radius_Å": 1.7, "without_that_electron_it_is_a": "triplet"}}, "breaking": {"a_threshold_is": "The least energy that an electron has to bring, for two parts at rest in their lowest forms. An ion can appear later than that, since no barrier or rate of breaking is calculated, and attachment happens only at the molecule's resonances, which aren't calculated either. A negative threshold means that the step gives out energy. To break a bond into neutrals or an ion pair, an electron usually has to excite the molecule first, which can take several eV more than the energy given. Only the breaks that are listed were calculated, and another, such as one within a ligand or the loss of H2 or HX, may need less.", "breaks": [{"parts": [{"species": "Mo(CO)(NO)", "name": "carbonyl(nitrosyl)molybdenum", "spins": {"Mo(CO)(NO)": "doublet", "Mo(CO)(NO)⁺": "triplet", "Mo(CO)(NO)⁻": "singlet"}, "in_ωB97M-V_eV": {"adiabatic ionisation energy": 6.89, "adiabatic electron affinity": 1.17}}, {"species": "Cp", "name": "cyclopentadienyl radical", "spins": {"Cp": "doublet", "Cp⁺": "triplet", "Cp⁻": "singlet"}, "in_ωB97M-V_eV": {"adiabatic ionisation energy": 8.32, "adiabatic electron affinity": 1.78}}], "thresholds": [{"bond dissociation energy at 0 K": "MoCp(CO)(NO) → Mo(CO)(NO) + Cp", "eV": {"ωB97M-V": 4.57, "PBE0-D3(BJ)": 4.42, "r²SCAN-D4": 4.31, "B2GP-PLYP-D3(BJ)": 5.63}, "agreement": "They agree on its sign, and span 1.32 eV (29% of ωB97M-V's).", "of_which_eV": {"zero-point": -0.21, "spin–orbit": 0.01}}, {"dissociative ionisation": "e⁻ + MoCp(CO)(NO) → Mo(CO)(NO)⁺ + Cp + 2 e⁻", "eV": {"ωB97M-V": 11.46, "PBE0-D3(BJ)": 11.57, "r²SCAN-D4": 11.62, "B2GP-PLYP-D3(BJ)": 12.82}, "agreement": "They agree on its sign, and span 1.36 eV (12% of ωB97M-V's).", "of_which_eV": {"zero-point": -0.21, "spin–orbit": 0.0}, "dissociation_energy_of_MoCp(CO)(NO)⁺_into_these_in_ωB97M-V_eV": 4.55}, {"dissociative ionisation": "e⁻ + MoCp(CO)(NO) → Mo(CO)(NO) + Cp⁺ + 2 e⁻", "eV": {"ωB97M-V": 12.89, "PBE0-D3(BJ)": 12.66, "r²SCAN-D4": 12.51, "B2GP-PLYP-D3(BJ)": 13.81}, "agreement": "They agree on its sign, and span 1.30 eV (10% of ωB97M-V's).", "of_which_eV": {"zero-point": -0.13, "spin–orbit": 0.01}, "dissociation_energy_of_MoCp(CO)(NO)⁺_into_these_in_ωB97M-V_eV": 5.97}, {"dissociative attachment": "e⁻ + MoCp(CO)(NO) → Mo(CO)(NO)⁻ + Cp", "eV": {"ωB97M-V": 3.4, "PBE0-D3(BJ)": 3.2, "r²SCAN-D4": 3.05, "B2GP-PLYP-D3(BJ)": 3.67}, "agreement": "They agree on its sign, and span 0.62 eV (18% of ωB97M-V's).", "of_which_eV": {"zero-point": -0.22, "spin–orbit": 0.0}, "dissociation_energy_of_MoCp(CO)(NO)⁻_into_these_in_ωB97M-V_eV": 4.93}, {"dissociative attachment": "e⁻ + MoCp(CO)(NO) → Mo(CO)(NO) + Cp⁻", "eV": {"ωB97M-V": 2.79, "PBE0-D3(BJ)": 2.68, "r²SCAN-D4": 2.62, "B2GP-PLYP-D3(BJ)": 3.79}, "agreement": "They agree on its sign, and span 1.17 eV (42% of ωB97M-V's).", "of_which_eV": {"zero-point": -0.21, "spin–orbit": 0.01}, "dissociation_energy_of_MoCp(CO)(NO)⁻_into_these_in_ωB97M-V_eV": 4.31}, {"ion pair": "e⁻ + MoCp(CO)(NO) → Mo(CO)(NO)⁺ + Cp⁻ + e⁻", "eV": {"ωB97M-V": 9.68, "PBE0-D3(BJ)": 9.84, "r²SCAN-D4": 9.94, "B2GP-PLYP-D3(BJ)": 10.98}, "agreement": "They agree on its sign, and span 1.30 eV (13% of ωB97M-V's).", "of_which_eV": {"zero-point": -0.21, "spin–orbit": 0.0}}]}, {"parts": [{"species": "MoCp(NO)", "name": "(cyclopentadienyl)(nitrosyl)molybdenum", "spins": {"MoCp(NO)": "triplet", "MoCp(NO)⁺": "doublet", "MoCp(NO)⁻": "quartet"}, "in_ωB97M-V_eV": {"adiabatic ionisation energy": 6.42, "adiabatic electron affinity": 1.32}}, {"species": "CO", "name": "carbon monoxide", "spins": {"CO": "singlet", "CO⁺": "doublet"}, "in_ωB97M-V_eV": {"adiabatic ionisation energy": 14.21}, "notes": ["No form of CO⁻ was found that holds its electron and lies less than 1 eV above CO, in ωB97X-D3(BJ) and without zero-point energy."]}], "thresholds": [{"bond dissociation energy at 0 K": "MoCp(CO)(NO) → MoCp(NO) + CO", "eV": {"ωB97M-V": 1.9, "PBE0-D3(BJ)": 2.17, "r²SCAN-D4": 2.34, "B2GP-PLYP-D3(BJ)": 3.17}, "agreement": "They agree on its sign, and span 1.27 eV (67% of ωB97M-V's).", "of_which_eV": {"zero-point": -0.12, "spin–orbit": 0.0}}, {"dissociative ionisation": "e⁻ + MoCp(CO)(NO) → MoCp(NO)⁺ + CO + 2 e⁻", "eV": {"ωB97M-V": 8.32, "PBE0-D3(BJ)": 8.58, "r²SCAN-D4": 8.74, "B2GP-PLYP-D3(BJ)": 9.55}, "agreement": "They agree on its sign, and span 1.23 eV (15% of ωB97M-V's).", "of_which_eV": {"zero-point": -0.09, "spin–orbit": 0.0}, "dissociation_energy_of_MoCp(CO)(NO)⁺_into_these_in_ωB97M-V_eV": 1.41}, {"dissociative ionisation": "e⁻ + MoCp(CO)(NO) → MoCp(NO) + CO⁺ + 2 e⁻", "eV": {"ωB97M-V": 16.12, "PBE0-D3(BJ)": 16.15, "r²SCAN-D4": 16.18, "B2GP-PLYP-D3(BJ)": 17.19}, "agreement": "They agree on its sign, and span 1.07 eV (7% of ωB97M-V's).", "of_which_eV": {"zero-point": -0.12, "spin–orbit": 0.0}, "dissociation_energy_of_MoCp(CO)(NO)⁺_into_these_in_ωB97M-V_eV": 9.2}, {"dissociative attachment": "e⁻ + MoCp(CO)(NO) → MoCp(NO)⁻ + CO", "eV": {"ωB97M-V": 0.58, "PBE0-D3(BJ)": 0.89, "r²SCAN-D4": 1.0, "B2GP-PLYP-D3(BJ)": 1.71}, "agreement": "They agree on its sign, and span 1.13 eV (195% of ωB97M-V's).", "of_which_eV": {"zero-point": -0.19, "spin–orbit": 0.0}, "dissociation_energy_of_MoCp(CO)(NO)⁻_into_these_in_ωB97M-V_eV": 2.11}, {"ion pair": "e⁻ + MoCp(CO)(NO) → MoCp(NO)⁻ + CO⁺ + e⁻", "eV": {"ωB97M-V": 14.79, "PBE0-D3(BJ)": 14.86, "r²SCAN-D4": 14.83, "B2GP-PLYP-D3(BJ)": 15.74}, "agreement": "They agree on its sign, and span 0.95 eV (6% of ωB97M-V's).", "of_which_eV": {"zero-point": -0.18, "spin–orbit": 0.0}}]}, {"parts": [{"species": "MoCp(CO)", "name": "carbonyl(cyclopentadienyl)molybdenum", "spins": {"MoCp(CO)": "doublet", "MoCp(CO)⁺": "triplet", "MoCp(CO)⁻": "quintet"}, "in_ωB97M-V_eV": {"adiabatic ionisation energy": 6.35, "adiabatic electron affinity": 0.77}}, {"species": "NO", "name": "nitric oxide", "spins": {"NO": "doublet", "NO⁺": "singlet", "NO⁻": "triplet"}, "in_ωB97M-V_eV": {"adiabatic ionisation energy": 9.35, "adiabatic electron affinity": 0.11}}], "thresholds": [{"bond dissociation energy at 0 K": "MoCp(CO)(NO) → MoCp(CO) + NO", "eV": {"ωB97M-V": 2.99, "PBE0-D3(BJ)": 3.33, "r²SCAN-D4": 3.72, "B2GP-PLYP-D3(BJ)": 3.9}, "agreement": "They agree on its sign, and span 0.91 eV (30% of ωB97M-V's).", "of_which_eV": {"zero-point": -0.12, "spin–orbit": -0.01}}, {"dissociative ionisation": "e⁻ + MoCp(CO)(NO) → MoCp(CO)⁺ + NO + 2 e⁻", "eV": {"ωB97M-V": 9.34, "PBE0-D3(BJ)": 9.74, "r²SCAN-D4": 10.18, "B2GP-PLYP-D3(BJ)": 10.38}, "agreement": "They agree on its sign, and span 1.04 eV (11% of ωB97M-V's).", "of_which_eV": {"zero-point": -0.11, "spin–orbit": 0.0}, "dissociation_energy_of_MoCp(CO)(NO)⁺_into_these_in_ωB97M-V_eV": 2.43}, {"dissociative ionisation": "e⁻ + MoCp(CO)(NO) → MoCp(CO) + NO⁺ + 2 e⁻", "eV": {"ωB97M-V": 12.34, "PBE0-D3(BJ)": 12.9, "r²SCAN-D4": 13.31, "B2GP-PLYP-D3(BJ)": 13.24}, "agreement": "They agree on its sign, and span 0.97 eV (8% of ωB97M-V's).", "of_which_eV": {"zero-point": -0.09, "spin–orbit": -0.01}, "dissociation_energy_of_MoCp(CO)(NO)⁺_into_these_in_ωB97M-V_eV": 5.42}, {"dissociative attachment": "e⁻ + MoCp(CO)(NO) → MoCp(CO)⁻ + NO", "eV": {"ωB97M-V": 2.22, "PBE0-D3(BJ)": 2.55, "r²SCAN-D4": 2.82, "B2GP-PLYP-D3(BJ)": 3.26}, "agreement": "They agree on its sign, and span 1.04 eV (47% of ωB97M-V's).", "of_which_eV": {"zero-point": -0.19, "spin–orbit": 0.0}, "dissociation_energy_of_MoCp(CO)(NO)⁻_into_these_in_ωB97M-V_eV": 3.75}, {"dissociative attachment": "e⁻ + MoCp(CO)(NO) → MoCp(CO) + NO⁻", "eV": {"ωB97M-V": 2.88, "PBE0-D3(BJ)": 3.13, "r²SCAN-D4": 3.43, "B2GP-PLYP-D3(BJ)": 3.84}, "agreement": "They agree on its sign, and span 0.96 eV (33% of ωB97M-V's).", "of_which_eV": {"zero-point": -0.16, "spin–orbit": -0.01}, "dissociation_energy_of_MoCp(CO)(NO)⁻_into_these_in_ωB97M-V_eV": 4.41}, {"ion pair": "e⁻ + MoCp(CO)(NO) → MoCp(CO)⁺ + NO⁻ + e⁻", "eV": {"ωB97M-V": 9.24, "PBE0-D3(BJ)": 9.54, "r²SCAN-D4": 9.88, "B2GP-PLYP-D3(BJ)": 10.32}, "agreement": "They agree on its sign, and span 1.08 eV (12% of ωB97M-V's).", "of_which_eV": {"zero-point": -0.15, "spin–orbit": 0.0}}]}], "notes": ["In ωB97M-V the lowest dissociative ionisation here is e⁻ + MoCp(CO)(NO) → MoCp(NO)⁺ + CO + 2 e⁻, at 8.32 eV. It's the lowest in the other methods too.", "In ωB97M-V the lowest dissociative attachment here is e⁻ + MoCp(CO)(NO) → MoCp(NO)⁻ + CO, at 0.58 eV. It's the lowest in the other methods too."]}, "structures": [{"species": "MoCp(CO)(NO)", "spin": "singlet", "spins_relaxed": ["singlet", "triplet"], "electronic_energies_of_other_low_spins_over_this_one_eV": {"triplet": {"ωB97M-V": 0.2, "PBE0-D3(BJ)": 0.19, "r²SCAN-D4": 0.22, "B2GP-PLYP-D3(BJ)": 1.12}}, "in_ωB97X-D3(BJ)": {"parts": [{"part": "Mo", "count": 1, "Hirshfeld_charge_e": 0.43}, {"part": "Cp", "count": 1, "distances_Å": {"Mo–C": [2.256, 2.259, 2.35, 2.361, 2.395]}, "Hirshfeld_charge_e": -0.04}, {"part": "CO", "count": 1, "distances_Å": {"Mo–C": 1.971}, "Hirshfeld_charge_e": -0.14}, {"part": "NO", "count": 1, "distances_Å": {"Mo–N": 1.773}, "Hirshfeld_charge_e": -0.26}], "angles_degrees": {"C–Mo–Cp": [120], "C–Mo–N": [92], "Cp–Mo–N": [125]}, "zero_point_energy_eV": 2.776, "atoms_Å": "Mo 0.000 0.000 0.000; C 2.215 -0.419 -0.700; C 1.835 -1.255 0.399; C 0.779 -2.117 -0.027; C 0.507 -1.812 -1.408; C 1.383 -0.768 -1.798; H 3.011 0.323 -0.703; H 2.290 -1.250 1.389; H 0.325 -2.917 0.556; H -0.223 -2.310 -2.044; H 1.402 -0.292 -2.781; C -1.804 -0.640 0.468; O -2.789 -1.134 0.802; N 0.146 0.867 1.540; O 0.351 1.327 2.599"}}, {"species": "MoCp(CO)(NO)⁺", "spin": "doublet", "⟨S²⟩_in_ωB97M-V": 0.85, "spins_relaxed": ["doublet", "quartet"], "electronic_energies_of_other_low_spins_over_this_one_eV": {"quartet": {"ωB97M-V": 0.48, "PBE0-D3(BJ)": 0.52, "r²SCAN-D4": 0.62, "B2GP-PLYP-D3(BJ)": 0.54}}, "starts_relaxed": {"by the learned potential": 52, "by DFT": 4}, "in_ωB97X-D3(BJ)": {"parts": [{"part": "Mo", "count": 1, "Hirshfeld_charge_e": 0.62, "Hirshfeld_spin": 1.12}, {"part": "Cp", "count": 1, "distances_Å": {"Mo–C": [2.239, 2.287, 2.327, 2.329, 2.36]}, "Hirshfeld_charge_e": 0.29, "Hirshfeld_spin": 0.11}, {"part": "CO", "count": 1, "distances_Å": {"Mo–C": 2.108}, "Hirshfeld_charge_e": 0.14, "Hirshfeld_spin": 0.12}, {"part": "NO", "count": 1, "distances_Å": {"Mo–N": 1.799}, "Hirshfeld_charge_e": -0.05, "Hirshfeld_spin": -0.34}], "angles_degrees": {"C–Mo–Cp": [119], "C–Mo–N": [90], "Cp–Mo–N": [122]}, "zero_point_energy_eV": 2.777, "atoms_Å": "Mo 0.000 0.000 0.000; C 2.170 0.499 -0.524; C 2.187 -0.005 0.799; C 1.759 -1.376 0.765; C 1.470 -1.710 -0.576; C 1.677 -0.536 -1.382; H 2.457 1.504 -0.835; H 2.494 0.547 1.690; H 1.683 -2.044 1.624; H 1.137 -2.684 -0.938; H 1.579 -0.473 -2.466; C -1.533 -1.047 -0.999; O -2.295 -1.611 -1.608; N -0.556 1.542 -0.741; O -0.739 2.523 -1.308"}}, {"species": "MoCp(CO)(NO)⁻", "spin": "doublet", "⟨S²⟩_in_ωB97M-V": 0.77, "spins_relaxed": ["doublet", "quartet"], "starts_relaxed": {"by the learned potential": 28, "by DFT": 3}, "in_ωB97X-D3(BJ)": {"parts": [{"part": "Mo", "count": 1, "Hirshfeld_charge_e": 0.27, "Hirshfeld_spin": 0.97}, {"part": "Cp", "count": 1, "distances_Å": {"Mo–C": [2.389, 2.391, 2.391, 2.393, 2.405]}, "Hirshfeld_charge_e": -0.41, "Hirshfeld_spin": 0.14}, {"part": "CO", "count": 1, "distances_Å": {"Mo–C": 1.934}, "Hirshfeld_charge_e": -0.35, "Hirshfeld_spin": 0.01}, {"part": "NO", "count": 1, "distances_Å": {"Mo–N": 1.778}, "Hirshfeld_charge_e": -0.5, "Hirshfeld_spin": -0.12}], "angles_degrees": {"C–Mo–Cp": [124], "C–Mo–N": [90], "Cp–Mo–N": [146]}, "zero_point_energy_eV": 2.702, "atoms_Å": "Mo 0.000 0.000 0.000; C 2.171 -0.282 -0.995; C 1.953 -1.379 -0.112; C 0.861 -2.144 -0.615; C 0.393 -1.510 -1.809; C 1.200 -0.357 -2.036; H 2.931 0.492 -0.882; H 2.526 -1.598 0.790; H 0.457 -3.054 -0.172; H -0.429 -1.852 -2.437; H 1.098 0.341 -2.867; C -1.806 -0.546 0.427; O -2.895 -0.920 0.661; N -0.248 1.525 0.880; O -0.449 2.554 1.482"}}], "notes_on_the_results": {"doubts": ["ωB97M-V lies 0.56 eV outside the other functionals' range for e⁻ + MoCp(CO)(NO) → MoCp(CO) + NO⁺ + 2 e⁻ (and over 0.3 eV for 4 more thresholds), so the main value is unsure. In smaller compounds of transition metals where it did so, CCSD(T) usually lay towards the others.", "The double hybrid lies 1.19 eV outside the other functionals' range for e⁻ + MoCp(CO)(NO) → Mo(CO)(NO)⁺ + Cp + 2 e⁻ (and over 0.6 eV for the adiabatic ionisation energy, the vertical ionisation energy and 9 more thresholds). Either side may be wrong, as where one determinant describes a species badly.", "In the reference determinant of B2GP-PLYP-D3(BJ), MoCp(CO)(NO)⁺ is a mixture of spins (⟨S²⟩ is 1.54, against 0.75 for a pure doublet), which makes B2GP-PLYP-D3(BJ) less sure.", "In the reference determinant of B2GP-PLYP-D3(BJ), MoCp(CO)(NO)⁻ is a mixture of spins (⟨S²⟩ is 1.13, against 0.75 for a pure doublet), which makes B2GP-PLYP-D3(BJ) less sure.", "The quartet of Mo(CO)(NO) lies too close to its doublet to be sure of its spin.", "In the reference determinant of B2GP-PLYP-D3(BJ), Mo(CO)(NO) is a mixture of spins (⟨S²⟩ is 1.58, against 0.75 for a pure doublet), which makes B2GP-PLYP-D3(BJ) less sure.", "In ωB97M-V, Mo(CO)(NO)⁺ is a mixture of spins (⟨S²⟩ is 2.25, against 2.00 for a pure triplet), and no energy is corrected for that.", "In ωB97M-V, Mo(CO)(NO)⁻ is a mixture of spins (⟨S²⟩ is 0.69, against 0.00 for a pure singlet), and no energy is corrected for that.", "The methods disagree on the spin of MoCp(NO): the singlet is lower in B2GP-PLYP-D3(BJ), by up to 0.89 eV. The relaxed MoCp(NO) is taken as the triplet in every method.", "In ωB97M-V, MoCp(NO) is a mixture of spins (⟨S²⟩ is 2.17, against 2.00 for a pure triplet), and no energy is corrected for that.", "In ωB97M-V, MoCp(NO)⁺ is a mixture of spins (⟨S²⟩ is 1.17, against 0.75 for a pure doublet), and no energy is corrected for that.", "In the reference determinant of B2GP-PLYP-D3(BJ), MoCp(NO)⁻ is a mixture of spins (⟨S²⟩ is 4.37, against 3.75 for a pure quartet), which makes B2GP-PLYP-D3(BJ) less sure.", "The sextet of MoCp(CO) lies too close to its doublet to be sure of its spin.", "In the reference determinant of B2GP-PLYP-D3(BJ), MoCp(CO) is a mixture of spins (⟨S²⟩ is 0.91, against 0.75 for a pure doublet), which makes B2GP-PLYP-D3(BJ) less sure.", "The triplet of MoCp(CO)⁻ lies too close to its quintet to be sure of its spin.", "The methods disagree on the spin of MoCp(CO)⁻: the singlet is lower in B2GP-PLYP-D3(BJ), by up to 0.10 eV. The relaxed MoCp(CO)⁻ is taken as the quintet in every method.", "In the reference determinant of B2GP-PLYP-D3(BJ), MoCp(CO)(NO)⁺ at the neutral's structure is a mixture of spins (⟨S²⟩ is 1.54, against 0.75 for a pure doublet), which makes B2GP-PLYP-D3(BJ) less sure.", "In the reference determinant of B2GP-PLYP-D3(BJ), MoCp(CO)(NO)⁻ at the neutral's structure is a mixture of spins (⟨S²⟩ is 1.14, against 0.75 for a pure doublet), which makes B2GP-PLYP-D3(BJ) less sure.", "In the reference determinant of B2GP-PLYP-D3(BJ), MoCp(CO)(NO) at the anion's structure is a mixture of spins (⟨S²⟩ is 2.54, against 2.00 for a pure triplet), which makes B2GP-PLYP-D3(BJ) less sure."]}, "run_times": ["ωB97X-D3(BJ) relaxations of a neutral species, with its vibrations, and its single points in four functionals and with spin–orbit coupling, and its ions at that structure, its Hartree–Fock orbitals and its dipole in small fields, in PySCF, 3 runs (13 to 15 atoms): 2,526 to 3,582 s each on 8 vCPUs (AMD EPYC).", "search over the ions' shapes, conformers and spins, with the learned potential OrbMol-v2, 5 runs (5 to 15 atoms): 28 to 140 s each on 4 vCPUs (AMD EPYC, Intel Xeon).", "ωB97X-D3(BJ) relaxations of a cation, with its vibrations, and its single points in four functionals and with spin–orbit coupling, in PySCF, 3 runs (13 to 15 atoms): 1,330 to 2,762 s each on 8 vCPUs (AMD EPYC).", "ωB97X-D3(BJ) relaxations of an anion, with its vibrations, and its single points in four functionals and with spin–orbit coupling, in PySCF, 3 runs (13 to 15 atoms): 2,140 to 4,175 s each on 8 vCPUs (AMD EPYC).", "search over shapes, conformers and spins, with the learned potential OrbMol-v2, 3 runs (5 to 13 atoms): 37 to 114 s each on 4 vCPUs (AMD EPYC).", "ωB97X-D3(BJ) relaxations of a neutral species, with its vibrations, and its single points in four functionals and with spin–orbit coupling, and its ions at that structure, its Hartree–Fock orbitals and its dipole in small fields, in PySCF, 4 runs (2 to 10 atoms): 21 to 1,356 s each on 4 vCPUs (AMD EPYC).", "ωB97X-D3(BJ) relaxations of a cation, with its vibrations, and its single points in four functionals and with spin–orbit coupling, in PySCF, 4 runs (2 to 10 atoms): 20 to 1,147 s each on 4 vCPUs (AMD EPYC, Intel Xeon).", "ωB97X-D3(BJ) relaxations of an anion, with its vibrations, and its single points in four functionals and with spin–orbit coupling, in PySCF, 3 runs (2 to 10 atoms): 55 to 1,839 s each on 4 vCPUs (AMD EPYC).", "ωB97X-D3(BJ) relaxations of an anion, in PySCF (2 atoms): 14 s on 4 vCPUs (AMD EPYC)."]}